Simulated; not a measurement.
{"formula": "Sc5Si2Te2", "space_group": "Cmce", "property": "magnetic ground state among collinear orders", "method": {"name": "r²SCAN", "program": "dft", "known_error": "On metals with no moment on V to Ni or in an f shell in our tests, it told rightly whether a magnet has a net moment or is an antiferromagnet in 4 of 7, gave moments to 7 of 18 that have no magnetic order, and made weak magnets' moments several times too large. Its competing phases and elements may have used one too. Put on one zero, their energies agreed within 0.13 meV per atom in nine of ten, but about one magnetic run in fifty ended in another state."}, "notes": ["The moments are spins alone, and a site's is that within a sphere whose radius is about 0.4 of its atom's shortest bond.", "A label such as Sc1 counts that element's sites, in the structure's order.", "The values with spin–orbit coupling rest on a further run, with no atom moved and the spins started along c. All the others leave it out.", "r²SCAN can give a metal moments that are too large, or that the real one lacks, and can choose the wrong order."], "caution": "Some of these results are doubtful; see the notes after them.", "values": {"magnetic_order": "ferromagnetic", "kind_of_order_is_decided_in_this_method": true, "net_moment_μB_per_formula_unit": 1.96, "magnetisation_T": 0.12, "site_moments_μB": {"Sc1": 0.39, "Sc2": 0.19, "Si": -0.03}, "spin_polarisation_at_fermi_level_percent": -6, "with_spin_orbit": {"sizes_of_spin_moments_μB": {"Sc": {"from": 0.19, "to": 0.39}}, "net_spin_moment_μB_per_formula_unit": 1.94}, "without_it_on_the_same_k_points": {"sizes_of_spin_moments_μB": {"Sc": {"from": 0.19, "to": 0.39}}, "net_spin_moment_μB_per_formula_unit": 1.94}, "list_of_orders": [{"order": "parallel spins", "energy_meV_per_magnetic_atom": 0}, {"order": "spins opposed in half of the Sc1–Sc1 pairs at 5.18 Å (0.3 μB on only 1/5 of the Sc)", "energy_meV_per_magnetic_atom": 34}, {"order": "another order (0.3 μB on only 1/5 of the Sc)", "energy_meV_per_magnetic_atom": 36}, {"order": "spins opposed in all of the Sc1–Sc1 pairs at 5.18 Å (0.2 μB on only 1/5 of the Sc)", "energy_meV_per_magnetic_atom": 41}]}, "structure": {"cell": {"a": 14.37, "b": 7.334, "c": 7.324}, "sites": [["Sc", "4a", 0, 0, 0], ["Sc", "16g", 0.1217, 0.1647, 0.3331], ["Si", "8f", 0, 0.1297, 0.6278], ["Te", "8d", 0.2063, 0, 0]], "relaxed_in": "r²SCAN", "starting_structure": "a calculated one from the Alexandria database"}, "ground_state": {"method": "r²SCAN", "program": "dft", "energy_above_hull_meV_per_atom": 1}, "notes_on_the_results": {"notes": ["By their coarse meshes of k-points, the list's energies can be several meV off.", "The polarisation is averaged over about 0.1 eV, and is negative since it favours the minority spin.", "The pairs that Te bridges at over 140° are Sc–Te–Sc at 5.70 Å (145°) and 5.73 Å (146°).", "This is the lowest state found from 12 collinear starts. The list's distances and energies, per magnetic atom, are from rougher runs with fewer k-points, on the structure relaxed from parallel spins. With the two compared states relaxed and with the full k-points, the best other state lies 26 meV per magnetic atom higher. Most of the moment lies outside the spheres of the atoms that count as magnetic, so these energies aren't couplings between those atoms' spins. The list leaves out the state without moments, which lies at +49. The atoms that count as magnetic here are 1/5 of the Sc."]}}